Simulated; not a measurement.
{"material": "amorphous Si₇₃Al₂₇ oxynitride with 58% N", "family": "silicate glasses and oxynitrides", "design": {"base": "Si", "second": "Al", "second_percent": 27, "third": null, "third_percent": 0, "fourth": null, "fourth_percent": 0, "nitrogen": 58}, "nominal_atomic_percent": {"Al": 11.04, "N": 34.29, "O": 24.83, "Si": 29.85}, "method": "One cell of this glass, which learned potentials quenched from the melt and DFT then relaxed. One cell's values scatter about the glass's. Springs kept the hot anions from pairing. So fast a quench leaves more disorder than a real glass has, and the composition may really crystallise or unmix. VASP then calculated the cells in r²SCAN+rVV10 at one k-point, without spin. A learned potential proposes how the ions follow a strain or a field, and directions in which it slides are pinned. That can leave one cell's modulus a fifth too high. The moduli are Voigt's averages, an upper bound. Neighbours are counted within 1.32 times the cation's usual distance to its three nearest anions, and their means are over the cations. The mean bond length averages each kind of bond's median. The formation energy is from the elements' crystals and molecules, with no correction. The electrons' responses are plain r²SCAN's. The spectrum is of independent electrons on a finer mesh, with the empty bands raised by HSE06's shift. Tauc's line is fitted where α is 30,000 to 200,000 per cm, and no gap is given where it ends well below the cells' lowest transitions. The index is at 633 nm, from ε∞ in a finite field, with that spectrum's dispersion.", "check_against_measurements": {"summary": "Against measurements on dense films and bulk glasses of oxides and oxynitrides, this method's mean error, and its root-mean-square error in a change, were: density 1% low and 5% (45 cases); Young's modulus 18% low and 21% (29 cases); index 1% high and 3% (34 cases); dielectric constant κ 3% low and 37% (76 cases); Tauc gap 13% low and 23% (31 cases, and 1 with no value). Over amorphous materials of all sorts, they were 1% high and 2% for 50 bond lengths, and 1% high and 13% for 53 coordination numbers. No formation energy or thermal conductivity was compared.", "properties": {"density": {"bar": "met", "least_change_taken_as_resolved": "12%"}, "Young's modulus": {"bar": "missed, with an error in a change of 21% (23% among films), against a bar of 11% and 64% for predicting no change", "least_change_taken_as_resolved": "26%"}, "refractive index": {"bar": "missed, with an error in a change of 4.1% among films, against a bar of 3.5% and 19% for predicting no change", "least_change_taken_as_resolved": "7%"}, "dielectric constant κ": {"bar": "missed, with an error in a change of 37% (45% among films), against a bar of 15% and 90% for predicting no change", "least_change_taken_as_resolved": "45%"}, "Tauc gap": {"bar": "missed, with an error in a change of 23%, against a bar of 9% and 39% for predicting no change", "least_change_taken_as_resolved": "26%"}, "mean bond length": {"bar": "missed, with an error in a change of 2.7% among films, against a bar of 2% and 22% for predicting no change", "least_change_taken_as_resolved": "4%"}, "mean coordination number": {"bar": "missed, with an error in a change of 13% (15% among films), against a bar of 10% and 69% for predicting no change", "least_change_taken_as_resolved": "17%"}}}, "atoms_in_the_cell": {"Al": 11, "N": 35, "O": 26, "Si": 31}, "density_g_per_cm3": 2.935, "youngs_modulus_gpa": 194.569, "mean_coordination": 4.071, "mean_bond_length_angstrom": 1.739, "formation_energy_ev_per_atom": -1.866, "static_dielectric_constant": 7.605, "refractive_index": 1.848, "tauc_gap_ev": 5.185, "bulk_modulus_gpa": 131.556, "shear_modulus_gpa": 77.61, "electronic_dielectric_constant": 3.339, "hse06_gap_between_levels_at_gamma_ev": 4.618, "failures": [], "structure_from_the_learned_potential": {"cubic_cell_side_angstrom": 10.554, "positions_angstrom": {"Al": [[7.419, 10.281, 5.55], [5.005, 3.222, 2.832], [7.939, 7.519, 4.093], [8.962, 1.655, 0.859], [1.987, 1.279, 6.866], [0.494, 0.793, 9.059], [3.82, 3.637, 5.674], [2.209, 4.113, 3.028], [4.024, 2.87, 10.494], [5.167, 7.138, 4.873], [9.911, 3.757, 9.254]], "N": [[5.115, 2.418, 6.198], [0.984, 2.798, 2.51], [8.906, 1.605, 2.919], [8.992, 10.354, 1.186], [6.589, 8.482, 0.872], [4.197, 7.039, 0.995], [10.45, 2.143, 10.346], [10.51, 5.465, 8.986], [9.194, 7.679, 0.014], [4.553, 5.434, 5.974], [5.171, 4.253, 10.396], [4.145, 9.865, 2.214], [4.295, 8.042, 6.21], [4.849, 0.049, 7.674], [4.269, 6.501, 8.733], [5.585, 10.239, 5.141], [6.865, 6.615, 5.222], [9.195, 3.251, 7.635], [6.444, 0.191, 2.458], [10.466, 2.713, 5.17], [2.693, 10.305, 5.982], [0.221, 5.456, 6.187], [5.12, 10.39, 10.298], [7.532, 2.929, 1.128], [6.752, 5.41, 7.927], [4.557, 2.069, 1.485], [7.971, 1.444, 5.847], [2.125, 6.85, 7.642], [8.204, 6.7, 2.47], [6.735, 5.978, 0.186], [6.485, 2.861, 3.811], [5.554, 8.099, 3.357], [1.637, 6.989, 10.4], [9.086, 4.081, 3.175], [2.256, 3.095, 6.518]], "O": [[3.617, 3.409, 3.878], [7.196, 3.974, 6.122], [6.328, 8.045, 8.849], [9.555, 7.466, 5.031], [1.667, 4.858, 4.512], [7.83, 9.964, 9.501], [0.092, 9.66, 5.751], [2.054, 8.318, 2.007], [0.152, 6.252, 3.232], [0.154, 1.205, 7.322], [8.133, 9.498, 3.939], [2.421, 5.481, 2.011], [10.059, 5.369, 0.942], [2.237, 0.689, 8.642], [2.327, 3.057, 0.189], [1.592, 7.735, 4.906], [1.602, 10.156, 3.617], [1.829, 0.514, 1.154], [10.464, 9.826, 9.507], [3.157, 8.992, 9.263], [10.169, 7.692, 7.563], [4.234, 1.953, 9.013], [6.645, 2.491, 8.315], [8.178, 9.154, 6.594], [8.111, 4.055, 9.572], [5.275, 4.94, 2.418]], "Si": [[1.007, 3.958, 5.76], [7.772, 7.219, 0.93], [9.61, 8.536, 6.325], [6.885, 4.113, 0.093], [6.408, 9.289, 9.894], [1.557, 9.398, 5.081], [5.447, 9.823, 3.543], [9.472, 5.565, 2.465], [6.367, 5.454, 6.262], [2.338, 9.901, 2.209], [5.28, 1.763, 7.754], [5.11, 8.26, 1.732], [2.486, 6.908, 1.317], [2.79, 7.394, 9.15], [6.654, 2.52, 5.44], [0.506, 6.486, 4.791], [5.972, 6.46, 9.018], [10.506, 6.476, 10.34], [0.494, 6.297, 7.617], [4.323, 9.759, 6.26], [8.159, 10.547, 2.637], [9.168, 9.398, 10.321], [7.595, 3.825, 7.923], [7.803, 3.004, 2.807], [3.793, 10.523, 9.048], [5.151, 0.553, 1.333], [10.154, 2.715, 3.498], [5.129, 5.569, 0.958], [9.491, 2.085, 6.47], [1.292, 2.128, 0.974], [3.755, 6.644, 7.051]]}}, "structure_relaxed_by_dft": {"cubic_cell_side_angstrom": 10.547, "positions_angstrom": {"Al": [[7.412, 10.268, 5.555], [4.995, 3.221, 2.836], [7.941, 7.518, 4.089], [8.953, 1.654, 0.863], [1.995, 1.273, 6.862], [0.502, 0.783, 9.055], [3.82, 3.633, 5.683], [2.209, 4.108, 3.029], [4.011, 2.879, 10.474], [5.17, 7.127, 4.862], [9.908, 3.755, 9.255]], "N": [[5.116, 2.418, 6.2], [0.985, 2.799, 2.508], [8.894, 1.608, 2.918], [8.998, 10.343, 1.196], [6.58, 8.482, 0.873], [4.188, 7.035, 0.989], [10.44, 2.14, 10.337], [10.5, 5.46, 8.975], [9.183, 7.673, 0.01], [4.56, 5.432, 5.963], [5.168, 4.258, 10.386], [4.131, 9.863, 2.212], [4.302, 8.032, 6.199], [4.842, 0.047, 7.672], [4.28, 6.495, 8.722], [5.58, 10.234, 5.141], [6.871, 6.617, 5.219], [9.198, 3.244, 7.632], [6.435, 0.193, 2.456], [10.457, 2.703, 5.167], [2.689, 10.287, 5.99], [0.199, 5.447, 6.178], [5.105, 10.388, 10.293], [7.528, 2.939, 1.125], [6.757, 5.41, 7.919], [4.543, 2.084, 1.481], [7.966, 1.439, 5.849], [2.131, 6.805, 7.634], [8.189, 6.697, 2.467], [6.724, 5.985, 0.173], [6.475, 2.862, 3.812], [5.537, 8.093, 3.353], [1.636, 6.965, 10.393], [9.083, 4.084, 3.178], [2.255, 3.095, 6.524]], "O": [[3.612, 3.408, 3.888], [7.201, 3.971, 6.119], [6.33, 8.052, 8.842], [9.55, 7.455, 5.029], [1.652, 4.861, 4.507], [7.828, 9.974, 9.503], [0.078, 9.66, 5.735], [2.04, 8.315, 2.001], [0.157, 6.262, 3.218], [0.164, 1.2, 7.322], [8.112, 9.481, 3.936], [2.438, 5.472, 2.013], [10.034, 5.36, 0.936], [2.247, 0.677, 8.645], [2.316, 3.074, 0.177], [1.6, 7.733, 4.895], [1.599, 10.158, 3.615], [1.822, 0.52, 1.146], [10.467, 9.811, 9.508], [3.155, 8.962, 9.257], [10.181, 7.695, 7.559], [4.232, 1.981, 8.996], [6.646, 2.49, 8.317], [8.168, 9.139, 6.595], [8.111, 4.071, 9.56], [5.285, 4.936, 2.417]], "Si": [[0.998, 3.951, 5.767], [7.761, 7.219, 0.928], [9.603, 8.526, 6.321], [6.88, 4.115, 0.085], [6.402, 9.295, 9.892], [1.552, 9.394, 5.08], [5.445, 9.815, 3.544], [9.461, 5.569, 2.466], [6.375, 5.454, 6.253], [2.33, 9.899, 2.204], [5.276, 1.76, 7.753], [5.098, 8.26, 1.727], [2.479, 6.902, 1.317], [2.789, 7.361, 9.143], [6.652, 2.515, 5.438], [0.519, 6.47, 4.781], [5.981, 6.465, 9.012], [10.489, 6.468, 10.33], [0.492, 6.285, 7.605], [4.322, 9.745, 6.257], [8.149, 10.541, 2.635], [9.166, 9.394, 10.321], [7.601, 3.822, 7.914], [7.794, 3.013, 2.809], [3.79, 10.486, 9.045], [5.137, 0.565, 1.337], [10.149, 2.715, 3.496], [5.119, 5.565, 0.958], [9.488, 2.075, 6.467], [1.288, 2.139, 0.969], [3.761, 6.636, 7.041]]}}, "run_times": ["melt and quench on the learned potential PET-MAD-S 1.6, 6 runs (98 to 103 atoms): 7,453 to 8,297 s each on 4 vCPUs (AMD EPYC).", "r²SCAN+rVV10 relaxation in VASP, 6 runs (98 to 103 atoms): 202 to 392 s each on 16 vCPUs (AMD EPYC, Intel Xeon).", "r²SCAN response to a field in VASP, 4 runs (98 to 103 atoms): 338 to 570 s each on 16 vCPUs (Intel Xeon).", "r²SCAN+rVV10 force constants in VASP, 4 runs (98 to 103 atoms): 331 to 729 s each on 16 vCPUs (AMD EPYC, Intel Xeon).", "r²SCAN+rVV10 elastic constants in VASP, 6 runs (98 to 103 atoms): 512 to 833 s each on 16 vCPUs (AMD EPYC).", "HSE06 levels in VASP, 4 runs (98 to 103 atoms): 71 to 94 s each on 16 vCPUs (Intel Xeon).", "r²SCAN optical spectrum in VASP, 4 runs (98 to 103 atoms): 289 to 490 s each on 16 vCPUs (AMD EPYC, Intel Xeon)."]}